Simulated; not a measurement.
{"material": "amorphous SiO₂/largely crystalline HfO₂ with an oxide layer of 50% Al and 50% Ho, at 10.9×10¹⁴ cations/cm²", "family": "thinner and thicker dipole layers between amorphous silica and largely crystalline hafnia", "design": {"dopant": "Al", "codopant": "Ho", "share": 50, "cations": 12}, "added_cations_1e14_per_cm2": {"Al": 5.44, "Ho": 5.44}, "method": "Learned potentials made this structure. NEP89 quenched the two films, and PET-MAD relaxed them, and then, with every mass set to 25 u, melted the middle of the stack at 5000 K, held it at 3200 K for 4.5 ps, cooled it to 1400 K in 9 ps and then to 100 K, and relaxed it. r²SCAN in our DFT code at 500 eV (PAW, Γ point, dipole correction) then relaxed it for up to 12 steps, towards 0.12 eV/Å. Atoms tagged 0 stayed where the potentials put them, and those tagged 2 moved as one body. The undoped stacks' and crystalline oxides' values were calculated beforehand in our DFT code, with the same PAW files. A threshold shift is the vacuum step of a blank, which is the same stack with a layer of HfO₂, less this stack's. The learned potential is poor for open 4f shells, so it melted Y in place of Ho, and only the DFT relaxation tells the two apart. There Ho is trivalent, with its 4f electrons held in the core, so their levels are left out of the gap. The blank's layer has as many cations as this one. What HSE06 adds to the blank is taken from a blank with eight. No cell was tested for whether bonds still join the silica to the hafnia.", "check_against_measurements": "At this dose the method failed its check. With La, Al and Y, mean shifts from the blank were 0.37 V off, where predicting no shift gives 0.29, though the three came out in the measured order. From the stack with no layer, which wasn't the check's zero, they were 0.20 V off. The measured values were interpolated or scaled from other doses, and the other elements and quantities are unchecked at this one. Measured with Al alone, in other stacks: +40 mV for each 10¹⁴/cm² (Suarez-Segovia et al., IEEE Electron Device Letters), and +0.12 V for 0.56 nm of its oxide (Zheng et al., IEEE Transactions on Electron Devices, 2022). No measured shift was compared for Ho.", "limits": "There is no silicon channel, gate metal or fixed charge, and the layer was put at the interface by hand. The potentials have no explicit long-range electrostatics. PET-MAD's energies favour large dipoles more than r²SCAN's do, so it probably exaggerates differences between layers. The slab's free faces can set its gap. The melt's height is fixed by an assumed volume for each oxide, which the added thickness mostly repeats.", "note": "This is one small glass. Its step scatters from glass to glass by 0.6 to 1.2 V, depending on the layer, so only the mean of many is a prediction. A state's shares are as our DFT code divides it among the atoms, and another division would give other shares.", "caution": "Some of these results are doubtful; see the notes after them.", "zero_of_the_shifts": "The blank only adds HfO₂ to HfO₂, which should shift nothing, yet its vacuum step lies 0.41 ± 0.05 V from that of the stack with no layer, for an unknown cause. So the zero of these shifts is unsure by about that much, and those from the blank were mostly more negative than the measured ones. This layer's mean shift is negative from the blank and positive from the stack with no layer, so the calculation doesn't show which way it moves a threshold.", "threshold_shift_of_all_cells_V": {"mean": -0.282, "standard_error": 0.087, "cells": 128, "mean_from_the_stack_with_no_layer": 0.128}, "r2SCAN": {"vacuum_step_hafnia_less_silica_eV": -1.377, "slab_gap_eV": 4.3, "highest_filled_state_shares": {"Si": 0.01, "O": 0.95, "Hf": 0.03, "Al": 0.01, "Ho": 0.0}, "lowest_empty_state_shares": {"Si": 0.0, "O": 0.4, "Hf": 0.6, "Al": 0.0, "Ho": 0.0}, "threshold_shift_V": -0.077, "largest_force_left_eV_per_angstrom": 0.067, "dopants": {"Al": {"effective_coordination_number": 4.35, "oxygen_bond_angstrom": 1.805, "share_of_its_oxygens_on_Si": 0.3, "share_of_its_oxygens_on_Hf": 0.48}, "Ho": {"effective_coordination_number": 4.93, "oxygen_bond_angstrom": 2.228, "share_of_its_oxygens_on_Si": 0.43, "share_of_its_oxygens_on_Hf": 0.35}}, "Si_O_Si_bridges": 41, "oxygens_on_one_Si": 14, "O_O_bonds": 0}, "structure_from_the_learned_potentials": {"cell_angstrom": [10.5, 10.5, 30.0], "elements": "Si O O O O Si O Si O O O O O O O O Si O O O O Si Si O Si Si Si Si O O O O O O O O O Si O O O Si Si O O O Si O Si Si Si Si O O Si O O O O O O O Si Si O O Si Si O Si O O O O O O O Hf O O O O O O Hf Hf Hf Hf Hf Hf Hf O O Hf Hf Hf Hf Hf Hf Hf Hf Hf Hf O O O O O Hf O O O Hf O O Hf O O O O O O O O O O O O O Hf O O Hf O O O O O Hf O O O O O Al O O O O O O O Al Ho Ho Al O O O O Al O Ho Al O O Ho O Al Ho O O O Ho", "tags": "000001100110010111111111100010001000000110111110011101001001010011111110221112121112121112222121111112212212211121221112221222122211222211122112111111111111111111111111111111", "positions_angstrom": [[9.438, 1.567, 7.318], [3.667, 6.087, 7.477], [10.252, 8.343, 5.697], [7.912, 2.169, 7.471], [0.241, 3.894, 8.599], [8.864, 10.244, 12.56], [7.343, 9.562, 12.464], [0.986, 3.529, 7.226], [6.335, 0.138, 7.232], [4.734, 5.061, 11.627], [1.703, 10.11, 9.612], [3.45, 8.221, 9.001], [4.907, 9.695, 5.34], [8.752, 1.115, 13.364], [9.073, 8.654, 8.197], [0.977, 6.676, 12.905], [1.106, 7.207, 11.405], [7.843, 7.906, 10.304], [9.704, 4.662, 10.97], [2.147, 9.919, 15.167], [1.286, 5.97, 10.266], [5.849, 5.918, 10.805], [6.788, 8.684, 11.213], [2.786, 2.892, 11.778], [10.486, 5.166, 9.642], [6.342, 1.71, 7.588], [2.511, 9.424, 8.41], [1.383, 8.343, 5.901], [0.98, 2.23, 13.653], [2.467, 2.821, 7.348], [5.47, 8.047, 7.281], [5.261, 2.635, 6.771], [6.16, 9.889, 10.323], [9.355, 0.16, 6.537], [1.267, 4.969, 6.552], [10.402, 2.577, 6.462], [9.43, 6.233, 8.937], [3.481, 10.419, 5.752], [10.253, 1.352, 8.712], [10.363, 8.014, 10.657], [5.4, 6.409, 9.352], [2.72, 5.62, 6.231], [3.423, 9.028, 15.725], [8.394, 2.507, 10.406], [5.679, 1.673, 9.09], [5.965, 5.524, 15.461], [1.529, 2.002, 12.15], [7.583, 8.795, 5.952], [6.082, 9.27, 6.417], [5.296, 0.775, 10.376], [2.44, 9.918, 11.06], [9.242, 7.738, 9.511], [2.229, 6.995, 5.467], [9.343, 0.097, 11.02], [9.071, 9.065, 6.608], [2.196, 9.582, 5.182], [0.293, 1.142, 15.927], [1.453, 8.596, 7.507], [3.56, 4.339, 5.564], [7.132, 4.956, 10.645], [3.37, 10.364, 7.393], [9.628, 9.13, 13.447], [4.518, 7.212, 8.29], [3.714, 2.834, 6.251], [7.988, 7.26, 14.678], [2.323, 8.358, 11.469], [8.936, 8.55, 14.84], [8.287, 3.946, 11.245], [0.411, 2.221, 11.036], [9.701, 1.517, 10.262], [5.438, 1.918, 11.562], [3.457, 1.497, 5.321], [0.322, 9.808, 22.791], [3.826, 2.035, 23.0], [10.419, 4.742, 15.6], [9.124, 3.338, 21.182], [5.582, 3.618, 21.128], [7.325, 0.562, 24.38], [5.129, 0.426, 20.667], [7.321, 9.808, 22.793], [3.179, 1.865, 15.188], [6.562, 6.226, 20.11], [2.035, 3.333, 21.15], [5.573, 6.969, 24.811], [7.505, 4.639, 20.599], [3.824, 0.561, 24.379], [8.972, 1.946, 18.858], [7.184, 9.865, 20.758], [2.237, 7.292, 18.9], [2.073, 8.4, 23.276], [9.074, 3.153, 23.296], [9.072, 4.527, 24.765], [2.075, 1.712, 24.815], [9.895, 5.018, 17.546], [5.574, 8.399, 23.276], [0.525, 9.704, 20.653], [1.967, 1.932, 19.39], [6.747, 9.976, 17.094], [5.518, 7.582, 19.135], [3.654, 4.629, 20.59], [5.625, 2.026, 19.672], [7.323, 5.819, 24.39], [3.823, 5.819, 24.39], [5.579, 8.52, 21.162], [9.073, 6.968, 24.811], [5.572, 9.773, 24.743], [7.928, 9.649, 15.525], [2.071, 4.527, 24.764], [5.575, 3.151, 23.296], [3.821, 8.702, 19.288], [8.076, 5.733, 17.132], [0.105, 0.85, 19.46], [0.323, 5.818, 24.389], [4.046, 6.052, 19.159], [3.822, 4.559, 22.811], [0.324, 0.562, 24.379], [0.716, 8.666, 18.963], [5.652, 1.167, 17.822], [9.073, 9.057, 21.086], [0.322, 4.56, 22.809], [5.573, 4.527, 24.764], [7.324, 4.561, 22.81], [2.136, 8.512, 21.194], [0.324, 2.037, 23.0], [9.076, 9.772, 24.744], [2.072, 6.968, 24.809], [6.884, 9.156, 18.948], [3.824, 7.283, 22.994], [0.322, 7.282, 22.992], [9.074, 8.398, 23.276], [6.137, 7.864, 17.079], [9.289, 5.429, 19.689], [2.075, 3.151, 23.296], [9.074, 1.711, 24.818], [7.323, 7.282, 22.993], [7.326, 2.037, 23.001], [2.337, 0.422, 20.633], [0.454, 3.412, 18.976], [0.294, 4.544, 20.673], [5.576, 1.712, 24.818], [2.075, 9.774, 24.744], [1.874, 5.81, 20.406], [7.545, 1.238, 20.203], [3.819, 9.807, 22.791], [4.085, 1.376, 16.775], [2.621, 1.05, 17.768], [7.139, 3.416, 19.02], [3.862, 0.101, 10.677], [2.592, 8.25, 16.934], [9.031, 3.172, 17.246], [10.232, 8.193, 15.775], [1.84, 0.374, 12.218], [1.674, 1.086, 14.849], [9.559, 2.69, 15.01], [6.752, 2.007, 13.441], [3.738, 9.702, 20.861], [4.605, 10.122, 16.17], [1.095, 6.141, 17.654], [3.034, 5.063, 14.796], [4.613, 3.157, 16.626], [7.08, 6.726, 16.072], [4.918, 3.449, 13.702], [4.713, 6.134, 13.865], [3.809, 3.52, 15.106], [8.444, 0.462, 17.747], [5.912, 7.342, 11.734], [1.253, 6.394, 15.082], [7.971, 3.663, 12.783], [4.398, 3.347, 12.031], [0.674, 9.775, 17.008], [3.793, 3.017, 19.369], [7.366, 2.474, 15.35], [3.868, 7.927, 14.646], [6.698, 3.841, 16.791]]}, "structure_after_r2SCAN": {"cell_angstrom": [10.5, 10.5, 30.0], "elements": "Si O O O O Si O Si O O O O O O O O Si O O O O Si Si O Si Si Si Si O O O O O O O O O Si O O O Si Si O O O Si O Si Si Si Si O O Si O O O O O O O Si Si O O Si Si O Si O O O O O O O Hf O O O O O O Hf Hf Hf Hf Hf Hf Hf O O Hf Hf Hf Hf Hf Hf Hf Hf Hf Hf O O O O O Hf O O O Hf O O Hf O O O O O O O O O O O O O Hf O O Hf O O O O O Hf O O O O O Al O O O O O O O Al Ho Ho Al O O O O Al O Ho Al O O Ho O Al Ho O O O Ho", "tags": "000001100110010111111111100010001000000110111110011101001001010011111110221112121112121112222121111112212212211121221112221222122211222211122112111111111111111111111111111111", "positions_angstrom": [[9.438, 1.567, 7.318], [3.667, 6.087, 7.477], [10.252, 8.343, 5.697], [7.912, 2.169, 7.471], [0.241, 3.894, 8.599], [9.025, 10.245, 12.53], [7.491, 9.577, 12.487], [0.986, 3.529, 7.226], [6.335, 0.138, 7.232], [4.866, 5.047, 11.627], [1.769, 10.15, 9.627], [3.45, 8.221, 9.001], [4.907, 9.695, 5.34], [8.972, 1.132, 13.314], [9.073, 8.654, 8.197], [1.13, 6.611, 12.843], [1.209, 7.188, 11.357], [7.95, 7.907, 10.35], [9.789, 4.695, 10.972], [2.469, 9.86, 15.049], [1.359, 5.972, 10.188], [5.934, 5.938, 10.785], [6.904, 8.691, 11.253], [2.944, 2.875, 11.703], [10.527, 5.186, 9.617], [6.342, 1.71, 7.588], [2.511, 9.424, 8.41], [1.383, 8.343, 5.901], [1.206, 2.263, 13.64], [2.467, 2.821, 7.348], [5.47, 8.047, 7.281], [5.261, 2.635, 6.771], [6.278, 9.882, 10.347], [9.355, 0.16, 6.537], [1.267, 4.969, 6.552], [10.402, 2.577, 6.462], [9.43, 6.233, 8.937], [3.481, 10.419, 5.752], [10.253, 1.352, 8.712], [10.471, 8.01, 10.609], [5.417, 6.43, 9.356], [2.72, 5.62, 6.231], [3.746, 8.962, 15.596], [8.479, 2.531, 10.419], [5.706, 1.66, 9.097], [6.276, 5.438, 15.403], [1.668, 2.023, 12.111], [7.583, 8.795, 5.952], [6.082, 9.27, 6.417], [5.387, 0.748, 10.393], [2.528, 9.915, 11.058], [9.308, 7.744, 9.505], [2.229, 6.995, 5.467], [9.442, 0.098, 10.978], [9.071, 9.065, 6.608], [2.196, 9.582, 5.182], [0.592, 1.025, 15.846], [1.453, 8.596, 7.507], [3.56, 4.339, 5.564], [7.222, 4.99, 10.58], [3.37, 10.364, 7.393], [9.85, 9.12, 13.337], [4.518, 7.212, 8.29], [3.714, 2.834, 6.251], [8.323, 7.178, 14.585], [2.403, 8.356, 11.446], [9.249, 8.484, 14.744], [8.365, 3.989, 11.215], [0.516, 2.23, 11.027], [9.781, 1.539, 10.269], [5.574, 1.871, 11.58], [3.457, 1.497, 5.321], [0.679, 9.709, 22.672], [4.184, 1.935, 22.88], [10.693, 4.646, 15.497], [9.485, 3.232, 21.059], [5.928, 3.516, 21.015], [7.682, 0.463, 24.261], [5.492, 0.317, 20.574], [7.678, 9.708, 22.674], [3.447, 1.813, 15.114], [6.938, 6.128, 20.004], [2.385, 3.225, 21.034], [5.93, 6.87, 24.692], [7.858, 4.532, 20.486], [4.182, 0.461, 24.259], [9.308, 1.848, 18.765], [7.541, 9.762, 20.641], [2.593, 7.19, 18.773], [2.43, 8.3, 23.156], [9.431, 3.053, 23.176], [9.429, 4.427, 24.645], [2.432, 1.613, 24.696], [10.217, 4.934, 17.446], [5.931, 8.3, 23.156], [0.878, 9.592, 20.522], [2.308, 1.819, 19.274], [7.055, 9.886, 16.995], [5.878, 7.48, 19.028], [4.009, 4.514, 20.469], [5.969, 1.915, 19.573], [7.68, 5.719, 24.271], [4.18, 5.72, 24.27], [5.926, 8.413, 21.04], [9.43, 6.868, 24.691], [5.929, 9.674, 24.623], [8.248, 9.569, 15.445], [2.428, 4.427, 24.645], [5.932, 3.051, 23.177], [4.184, 8.604, 19.167], [8.396, 5.656, 17.039], [0.448, 0.74, 19.347], [0.68, 5.719, 24.269], [4.413, 5.947, 19.05], [4.179, 4.459, 22.691], [0.682, 0.463, 24.259], [1.076, 8.559, 18.839], [5.953, 1.064, 17.732], [9.43, 8.946, 20.972], [0.68, 4.461, 22.69], [5.93, 4.428, 24.645], [7.681, 4.461, 22.69], [2.494, 8.407, 21.071], [0.681, 1.938, 22.881], [9.434, 9.672, 24.624], [2.429, 6.869, 24.69], [7.247, 9.053, 18.836], [4.181, 7.183, 22.874], [0.68, 7.182, 22.873], [9.431, 8.298, 23.156], [6.462, 7.782, 16.969], [9.642, 5.327, 19.585], [2.433, 3.052, 23.176], [9.432, 1.612, 24.698], [7.68, 7.182, 22.873], [7.683, 1.937, 22.882], [2.695, 0.312, 20.508], [0.822, 3.313, 18.852], [0.657, 4.437, 20.552], [5.934, 1.612, 24.698], [2.432, 9.674, 24.625], [2.227, 5.7, 20.264], [7.893, 1.137, 20.113], [4.176, 9.708, 22.671], [4.408, 1.29, 16.668], [2.95, 0.931, 17.657], [7.471, 3.309, 18.918], [3.965, 0.06, 10.694], [2.925, 8.194, 16.815], [9.341, 3.1, 17.165], [10.573, 8.14, 15.645], [1.952, 0.386, 12.221], [1.953, 1.026, 14.738], [9.824, 2.566, 15.006], [6.971, 2.022, 13.395], [4.098, 9.593, 20.742], [4.93, 10.06, 16.033], [1.421, 6.062, 17.517], [3.301, 5.025, 14.789], [4.929, 3.076, 16.552], [7.407, 6.643, 15.973], [5.13, 3.439, 13.66], [4.986, 6.029, 13.844], [4.062, 3.469, 15.083], [8.732, 0.404, 17.655], [6.024, 7.339, 11.744], [1.489, 6.288, 14.98], [8.028, 3.723, 12.748], [4.555, 3.32, 12.009], [1.058, 9.666, 16.892], [4.139, 2.904, 19.26], [7.623, 2.386, 15.307], [4.211, 7.872, 14.522], [7.005, 3.773, 16.722]]}, "notes_on_the_results": {"known_limit": "Where our DFT code holds a lanthanide's 4f shell in the core, it uses pslibrary's PAW files with an added f projector. That projector was set by agreement with VASP, so a repeat in VASP isn't wholly independent. "}, "run_times": ["melt and quench of 2 cells with the learned potential PET-MAD, 64 runs (174 atoms): 2,247 to 5,195 s each on 4 vCPUs (AMD EPYC, Intel Xeon).", "r²SCAN relaxation in our DFT code, 128 runs (174 atoms): 154 to 872 s each on 16 vCPUs (AMD EPYC, Intel Xeon).", "HSE06 single point in our DFT code, 4 runs (174 atoms): 819 to 1,365 s each on 16 vCPUs (AMD EPYC, Intel Xeon)."]}